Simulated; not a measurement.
{"formula": "Na2AgScF6", "space_group": "R3", "property": "refractive index and optical absorption", "method": {"name": "r²SCAN by independent particles, moved to HSE06's gap, without excitons, local fields, phonons or spin–orbit coupling", "program": "dft", "known_error": "In our tests on 54 crystals with direct gaps over 1.2 eV, it missed the refractive index measured below the gap by 3% on average, while Abbe numbers were about a quarter too high, and absorption near the edge was often only half the measured."}, "notes": ["The onsets rest on HSE06's gap, which is too narrow in such halides, and leave out excitons, which lower a real edge and so take back part of that error. In our tests on five, that gap lay from 1.5 eV under the measured edge of absorption to 0.3 above it.", "The remaining notes are on the crystal's structure and ground state.", "r²SCAN puts Cu's and Ag's filled d levels too high, so such a compound's gap is typically 1 to 2 eV too narrow, and can close."], "caution": "Some of these results are doubtful; see the notes after them.", "structure": {"cell": {"a": 5.717, "c": 15.007}, "sites": [["Na", "3a", 0, 0, 0], ["Na", "3a", 0, 0, 0.4879], ["Ag", "3a", 0, 0, 0.2122], ["Sc", "3a", 0, 0, 0.6958], ["F", "9b", 0.0155, 0.7357, 0.608], ["F", "9b", 0.0151, 0.3728, 0.4279]], "relaxed_in": "r²SCAN", "starting_structure": "a calculated one from the Alexandria database"}, "values": {"refractive_index_at_long_wavelengths": 1.47, "electronic_permittivity": 2.16, "refractive_index_at_589_nm": 1.48, "birefringence_at_long_wavelengths": 0.002, "birefringence_at_589_nm": 0.002, "abbe_number": 66, "onset_of_direct_absorption_at_1_per_μm_eV": 6.16, "onset_above_band_gap_eV": 0.93, "onset_of_direct_absorption_at_10_per_μm_eV": 6.91, "direct_absorption_at_589_nm_per_μm": 0, "efficiency_of_an_ideal_solar_cell_0.5_μm_thick_by_direct_absorption_percent": 0.0}, "ground_state": {"method": "r²SCAN", "program": "dft", "energy_above_hull_meV_per_atom": 23, "magnetic_order": "none"}, "notes_on_the_results": {"notes": ["Every transition is moved up by 1.54 eV, which makes the least direct gap 5.36 eV, as in HSE06. The band gap in HSE06 is 5.23 eV, and without phonons nothing is absorbed between the two.", "The transition across r²SCAN's least direct gap, at Γ, is weak: its Kane energy 2|p|²/m is 0.02 eV, as a mean over polarisations (0.04 across c and 0.00 along c). That is summed over the 2 transitions within about 0.03 eV of the lowest. The first transition at that point whose mean Kane energy is 1 eV or more lies 2.69 eV higher.", "Direct absorption that is under 1 per μm, but can still matter in a thick piece, begins at the least direct gap of 5.36 eV.", "Some polarisation reaches 1 per μm at 6.08 eV, and at 6.35 eV all of them do, a spread of 0.27 eV. By axis, it is first reached at 6.08 eV across c and 6.35 eV along c.", "Up to 12 eV, the mean ε₂, smoothed by 0.1 eV, has peaks of 0.91 at 7.0 eV, 0.25 at 7.6 eV and 3.1 at 10.0 eV.", "Spin–orbit coupling, which is left out, narrows the band gap by 0.09 eV, and may move the onsets by as much."]}, "run_times": {"this_property": ["HSE06 single point with band energies (10 atoms, 50 k-points, bands at 3 k-points): 21 s on 16 vCPUs (Intel Xeon).", "r²SCAN single point with independent-particle optics (10 atoms, 5×5×5 k-mesh, 81 bands, k·p interpolation between the k-points): 23 s on 4 vCPUs (Intel Xeon).", "r²SCAN single point with independent-particle optics (10 atoms, 5×5×5 k-mesh, 1 k-point for the optics, 23 empty bands): 20 s on 4 vCPUs (Intel Xeon).", "Together these used 8.5 vCPU-minutes."]}}